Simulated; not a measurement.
{"formula": "Fe2RuGe", "space_group": "Pmmm", "property": "band gap", "method": {"name": "HSE06, without phonons or spin–orbit coupling", "program": "dft", "known_error": "In our tests HSE06 closed several narrow gaps, of up to 0.3 eV, and an optical one of 0.75 eV. A zero can also be false where the real crystal has a lower symmetry."}, "notes": ["The remaining notes are on the crystal's structure and ground state.", "r²SCAN puts the magnetic metals Cr, Fe and Co too low in energy beside many of their compounds, so one that has been made can seem unstable, most of all where that element is among its competing phases.", "r²SCAN can give a metal moments that are too large, or that the real one lacks, and can choose the wrong order."], "values": {"band_gap_eV": 0.0}, "structure": {"cell": {"a": 2.997, "b": 4.039, "c": 4.228}, "sites": [["Fe", "1a", 0, 0, 0], ["Fe", "1f", 0.5, 0.5, 0], ["Ru", "1d", 0.5, 0, 0.5], ["Ge", "1g", 0, 0.5, 0.5]], "relaxed_in": "r²SCAN", "starting_structure": "a calculated one from the Alexandria database"}, "ground_state": {"method": "r²SCAN", "program": "dft", "energy_above_hull_meV_per_atom": 98, "band_gap_eV": 0.0, "magnetic_order": "antiferromagnetic"}, "run_times": {"this_property": ["HSE06 single point with band energies (8 atoms, 180 k-points, bands at 13 k-points, spin-polarised): 53 s on 16 vCPUs (Intel Xeon).", "HSE06 single point (8 atoms, 180 k-points, spin-polarised): 24 s on 16 vCPUs (Intel Xeon).", "Together these used 21 vCPU-minutes."]}}